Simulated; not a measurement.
{"material": "amorphous SiO₂/largely crystalline HfO₂ with an oxide layer of 50% La and 50% Sc", "family": "dipole layers between amorphous silica and largely crystalline hafnia", "design": {"dopant": "La", "codopant": "Sc", "share": 50}, "added_cations_1e14_per_cm2": {"La": 3.63, "Sc": 3.63}, "method": "Learned potentials made this structure. NEP89 quenched the two films, and PET-MAD relaxed them, and then, with every mass set to 25 u, melted the middle of the stack at 5000 K, held it at 3200 K for 4.5 ps, cooled it to 1400 K in 9 ps and then to 100 K, and relaxed it. r²SCAN at 500 eV (PAW, Γ point, dipole correction) then relaxed it for up to 12 steps, towards 0.12 eV/Å. Atoms tagged 0 stayed where the potentials put them, and those tagged 2 moved as one body. The undoped stacks' and crystalline oxides' values were calculated beforehand in the DFT code, with the same PAW files. A threshold shift is the vacuum step of a blank, which is the same stack with a layer of HfO₂, less this stack's.", "check_against_measurements": "This method missed its check: for six elements, differences between mean shifts were 0.32 V off, where 0.25 was allowed and predicting no change gives 0.44. That supports a large change's direction, and not its size. The other quantities are unchecked. Measured with Sc alone, in other stacks: −0.05 V for a whole film of its oxide, with fixed charge taken out (Adachi et al., ECS Transactions 11(4), 157, 2007).", "limits": "There is no silicon channel, gate metal or fixed charge, and the layer was put at the interface by hand. The potentials have no explicit long-range electrostatics. PET-MAD's energies favour large dipoles more than r²SCAN's do, so it probably exaggerates differences between layers. The slab's free faces can set its gap. The melt's height is fixed by an assumed volume for each oxide, which the added thickness mostly repeats.", "note": "This is one small glass. Its step scatters from glass to glass by 0.6 to 1.2 V, depending on the layer, so only the mean of many is a prediction. A state's shares are as the DFT code divides it among the atoms, and another division would give other shares.", "zero_of_the_shifts": "The blank only adds HfO₂ to HfO₂, which should shift nothing, yet its vacuum step lies 0.26 ± 0.05 V from that of the stack with no layer, for an unknown cause. So the zero of these shifts is unsure by about that much, and those from the blank were mostly more negative than the measured ones.", "threshold_shift_of_all_cells_V": {"mean": -0.437, "standard_error": 0.065, "cells": 128, "mean_from_the_stack_with_no_layer": -0.172}, "r2SCAN": {"vacuum_step_hafnia_less_silica_eV": -1.185, "slab_gap_eV": 4.38, "highest_filled_state_shares": {"O": 0.95, "Si": 0.0, "Hf": 0.02, "La": 0.01, "Sc": 0.02}, "lowest_empty_state_shares": {"O": 0.39, "Si": 0.0, "Hf": 0.6, "La": 0.0, "Sc": 0.0}, "threshold_shift_V": -0.374, "largest_force_left_eV_per_angstrom": 0.092, "dopants": {"La": {"effective_coordination_number": 5.53, "oxygen_bond_angstrom": 2.43, "share_of_its_oxygens_on_Si": 0.52, "share_of_its_oxygens_on_Hf": 0.52}, "Sc": {"effective_coordination_number": 4.98, "oxygen_bond_angstrom": 2.091, "share_of_its_oxygens_on_Si": 0.25, "share_of_its_oxygens_on_Hf": 0.62}}, "Si_O_Si_bridges": 43, "oxygens_on_one_Si": 10, "O_O_bonds": 0}, "structure_from_the_learned_potentials": {"cell_angstrom": [10.5, 10.5, 29.0], "elements": "O O Si O O O O Si Si O O Si O O O Si O O Si Si Si O O Si O O O Si O O Si Si O O O O O Si Si O O O Si Si O O Si O O Si O O O O O O O O O Si O Si Si O O O O Si Si O O Si O Hf O Hf O Hf Hf O O Hf Hf O O O O Hf O O O O O O O Hf O Hf O Hf O Hf O O Hf O O Hf O O O Hf O Hf O O O O O Hf O O O Hf O O O O Hf Hf O Hf Hf Hf O O O Hf O O O O O Hf O O La O Sc O La Sc Sc O Sc O O O O O La O La O", "tags": "01110100010100111001001000001100110001001010111011101010000110101111011111221112112122221122211211111212211122222222111112111212122112122221122211111111111111111111", "positions_angstrom": [[2.293, 9.936, 7.221], [8.103, 0.458, 9.728], [6.066, 8.1, 11.774], [3.159, 5.026, 11.118], [10.026, 10.475, 7.426], [9.911, 5.605, 12.212], [7.614, 9.796, 6.117], [3.198, 8.731, 6.626], [0.568, 2.601, 8.694], [4.649, 0.913, 13.297], [9.346, 1.275, 5.329], [5.074, 9.953, 13.916], [1.461, 1.271, 8.702], [9.196, 4.045, 5.461], [5.516, 2.395, 15.256], [6.584, 5.812, 9.844], [6.318, 9.275, 10.71], [6.15, 9.936, 8.273], [1.002, 10.329, 8.12], [5.556, 2.692, 10.165], [3.392, 6.002, 7.503], [3.493, 7.612, 7.779], [9.644, 5.02, 16.535], [0.441, 7.893, 5.826], [5.853, 1.203, 6.311], [0.282, 7.858, 7.468], [1.754, 5.787, 7.569], [6.083, 5.442, 6.768], [8.155, 6.148, 10.237], [5.902, 1.254, 10.884], [0.398, 6.431, 8.278], [9.341, 2.633, 6.25], [6.236, 4.207, 10.213], [3.948, 2.806, 10.17], [2.081, 8.043, 5.554], [0.166, 2.857, 7.152], [4.703, 9.292, 6.145], [3.069, 4.11, 9.776], [6.062, 10.117, 6.656], [10.09, 9.16, 5.245], [4.123, 3.473, 13.187], [6.029, 2.026, 8.772], [3.115, 4.698, 12.738], [9.2, 10.286, 6.021], [0.897, 9.394, 9.491], [1.555, 3.723, 9.357], [0.367, 9.381, 11.026], [9.614, 5.577, 7.682], [10.21, 0.388, 11.254], [4.271, 2.216, 14.215], [9.789, 2.476, 9.666], [6.267, 6.156, 8.211], [7.333, 7.823, 12.713], [4.55, 5.86, 6.301], [4.867, 8.703, 12.816], [10.116, 6.56, 5.314], [7.469, 5.895, 5.995], [5.995, 3.833, 6.772], [8.076, 2.392, 7.23], [6.524, 0.081, 9.788], [6.614, 10.106, 14.367], [9.087, 5.544, 6.106], [9.045, 1.406, 10.642], [3.85, 4.76, 8.472], [9.752, 8.176, 11.293], [3.464, 5.99, 13.619], [5.709, 6.768, 10.855], [9.566, 6.566, 10.955], [6.465, 2.39, 7.254], [8.392, 2.113, 11.898], [0.293, 6.396, 9.861], [0.182, 4.769, 13.431], [6.215, 4.567, 20.222], [8.025, 0.483, 19.556], [4.533, 0.477, 21.746], [8.025, 1.739, 23.324], [2.739, 9.729, 20.055], [1.112, 5.629, 19.673], [2.839, 3.238, 18.113], [6.271, 2.89, 23.753], [0.954, 4.222, 18.186], [6.221, 8.322, 18.147], [9.771, 4.324, 22.222], [1.494, 9.793, 17.884], [4.533, 5.727, 21.74], [9.778, 0.448, 23.699], [1.022, 0.482, 21.741], [4.527, 6.986, 23.322], [3.986, 9.674, 15.1], [1.294, 10.135, 15.181], [9.781, 8.14, 23.752], [8.029, 8.455, 21.938], [4.53, 8.454, 21.933], [6.236, 9.854, 20.085], [7.735, 4.201, 18.269], [4.526, 1.739, 23.325], [6.413, 1.697, 18.976], [4.569, 5.716, 19.672], [9.853, 9.856, 19.972], [6.165, 2.964, 17.22], [4.371, 6.939, 18.034], [1.023, 1.74, 23.323], [2.828, 1.769, 19.72], [1.022, 3.206, 21.932], [1.024, 6.99, 23.318], [2.866, 4.605, 16.465], [0.79, 7.041, 18.294], [9.44, 3.376, 17.704], [6.282, 0.449, 23.696], [4.525, 3.201, 21.93], [2.775, 5.697, 23.684], [9.778, 9.576, 22.225], [8.021, 5.732, 21.741], [2.774, 4.32, 22.219], [8.023, 3.205, 21.934], [1.017, 5.73, 21.738], [4.762, 4.306, 18.099], [2.826, 4.425, 19.967], [7.767, 9.746, 17.976], [2.737, 8.175, 18.41], [2.769, 6.923, 19.96], [2.775, 8.137, 23.75], [4.248, 1.733, 17.553], [4.574, 0.598, 19.452], [2.394, 7.435, 16.36], [6.276, 5.697, 23.698], [8.214, 7.032, 18.155], [6.275, 8.139, 23.755], [2.677, 0.375, 16.351], [6.281, 9.572, 22.227], [8.033, 0.482, 21.743], [1.121, 0.624, 19.466], [7.817, 5.678, 19.663], [6.274, 4.324, 22.224], [6.343, 4.76, 16.059], [9.773, 2.891, 23.752], [2.775, 0.448, 23.692], [8.027, 6.987, 23.326], [2.774, 2.888, 23.75], [0.703, 5.934, 14.461], [9.715, 4.886, 20.058], [1.028, 8.456, 21.928], [9.772, 5.698, 23.694], [2.778, 9.572, 22.225], [9.687, 1.758, 19.066], [6.218, 7.05, 19.73], [7.787, 2.045, 14.091], [1.534, 1.744, 17.473], [1.159, 5.684, 16.43], [9.873, 3.47, 13.971], [2.342, 7.993, 14.064], [4.619, 5.773, 16.354], [7.893, 6.144, 16.31], [8.105, 2.362, 16.555], [8.232, 8.974, 14.043], [1.399, 9.355, 12.27], [9.254, 0.242, 14.094], [8.896, 7.808, 15.506], [6.191, 7.38, 16.398], [1.596, 4.067, 12.9], [0.733, 1.149, 13.504], [2.844, 1.858, 14.924], [9.817, 8.764, 17.369], [4.419, 9.557, 18.059]]}, "structure_after_r2SCAN": {"cell_angstrom": [10.5, 10.5, 29.0], "elements": "O O Si O O O O Si Si O O Si O O O Si O O Si Si Si O O Si O O O Si O O Si Si O O O O O Si Si O O O Si Si O O Si O O Si O O O O O O O O O Si O Si Si O O O O Si Si O O Si O Hf O Hf O Hf Hf O O Hf Hf O O O O Hf O O O O O O O Hf O Hf O Hf O Hf O O Hf O O Hf O O O Hf O Hf O O O O O Hf O O O Hf O O O O Hf Hf O Hf Hf Hf O O O Hf O O O O O Hf O O La O Sc O La Sc Sc O Sc O O O O O La O La O", "tags": "01110100010100111001001000001100110001001010111011101010000110101111011111221112112122221122211211111212211122222222111112111212122112122221122211111111111111111111", "positions_angstrom": [[2.293, 9.936, 7.221], [8.063, 0.442, 9.667], [5.915, 8.001, 11.651], [3.142, 5.061, 11.1], [10.026, 10.475, 7.426], [9.736, 5.439, 12.026], [7.614, 9.796, 6.117], [3.198, 8.731, 6.626], [0.568, 2.601, 8.694], [4.35, 0.759, 13.012], [9.346, 1.275, 5.329], [4.879, 9.848, 13.663], [1.461, 1.271, 8.702], [9.196, 4.045, 5.461], [5.316, 2.16, 15.005], [6.519, 5.772, 9.812], [6.315, 9.234, 10.695], [6.15, 9.936, 8.273], [1.002, 10.329, 8.12], [5.522, 2.666, 10.155], [3.392, 6.002, 7.503], [3.493, 7.612, 7.779], [9.216, 4.993, 16.217], [0.441, 7.893, 5.826], [5.853, 1.203, 6.311], [0.282, 7.858, 7.468], [1.754, 5.787, 7.569], [6.083, 5.442, 6.768], [8.066, 6.184, 10.156], [5.856, 1.22, 10.867], [0.398, 6.431, 8.278], [9.341, 2.633, 6.25], [6.211, 4.178, 10.22], [3.917, 2.802, 10.147], [2.081, 8.043, 5.554], [0.166, 2.857, 7.152], [4.703, 9.292, 6.145], [3.056, 4.119, 9.771], [6.062, 10.117, 6.656], [10.09, 9.16, 5.245], [4.016, 3.349, 13.002], [6.029, 2.026, 8.772], [3.043, 4.629, 12.694], [9.2, 10.286, 6.021], [0.847, 9.364, 9.449], [1.541, 3.733, 9.354], [0.266, 9.357, 10.955], [9.614, 5.577, 7.682], [10.109, 0.355, 11.177], [4.074, 2.048, 13.97], [9.771, 2.475, 9.63], [6.267, 6.156, 8.211], [7.136, 7.609, 12.596], [4.55, 5.86, 6.301], [4.659, 8.578, 12.6], [10.116, 6.56, 5.314], [7.469, 5.895, 5.995], [5.995, 3.833, 6.772], [8.076, 2.392, 7.23], [6.497, 0.052, 9.786], [6.443, 10.04, 14.003], [9.087, 5.544, 6.106], [8.985, 1.412, 10.568], [3.85, 4.76, 8.472], [9.646, 8.152, 11.288], [3.417, 5.816, 13.723], [5.538, 6.718, 10.706], [9.469, 6.54, 10.884], [6.465, 2.39, 7.254], [8.305, 2.14, 11.784], [0.258, 6.43, 9.854], [0.056, 4.666, 13.236], [5.76, 4.514, 19.837], [7.58, 0.417, 19.169], [4.066, 0.386, 21.352], [7.558, 1.647, 22.931], [2.308, 9.637, 19.703], [0.668, 5.525, 19.306], [2.433, 3.179, 17.725], [5.804, 2.798, 23.36], [0.53, 4.121, 17.832], [5.768, 8.244, 17.737], [9.304, 4.233, 21.829], [1.044, 9.721, 17.56], [4.065, 5.635, 21.346], [9.311, 0.357, 23.305], [0.554, 0.391, 21.348], [4.06, 6.895, 22.928], [3.849, 9.567, 14.885], [1.198, 10.015, 14.879], [9.313, 8.048, 23.358], [7.561, 8.363, 21.545], [4.063, 8.362, 21.54], [5.774, 9.769, 19.69], [7.246, 4.254, 17.872], [4.059, 1.647, 22.931], [6.006, 1.671, 18.694], [4.113, 5.65, 19.26], [9.369, 9.754, 19.585], [5.783, 2.919, 16.916], [3.93, 6.913, 17.648], [0.555, 1.648, 22.93], [2.396, 1.686, 19.384], [0.555, 3.115, 21.538], [0.557, 6.898, 22.925], [2.421, 4.574, 16.166], [0.311, 6.961, 17.987], [9.018, 3.425, 17.498], [5.814, 0.357, 23.303], [4.058, 3.109, 21.536], [2.307, 5.606, 23.29], [9.311, 9.485, 21.832], [7.554, 5.641, 21.348], [2.306, 4.228, 21.826], [7.555, 3.114, 21.54], [0.549, 5.638, 21.345], [4.35, 4.243, 17.718], [2.389, 4.331, 19.584], [7.279, 9.723, 17.574], [2.275, 8.097, 18.087], [2.317, 6.808, 19.598], [2.308, 8.045, 23.356], [3.896, 1.689, 17.253], [4.151, 0.551, 19.121], [1.921, 7.424, 16.088], [5.808, 5.606, 23.304], [7.709, 7.031, 17.793], [5.808, 8.047, 23.362], [2.501, 0.234, 16.163], [5.814, 9.481, 21.834], [7.566, 0.39, 21.349], [0.692, 0.577, 19.088], [7.328, 5.667, 19.293], [5.806, 4.232, 21.83], [5.922, 4.667, 15.638], [9.306, 2.799, 23.358], [2.308, 0.356, 23.298], [7.56, 6.895, 22.932], [2.307, 2.797, 23.356], [0.499, 5.93, 14.168], [9.234, 4.748, 19.608], [0.56, 8.365, 21.534], [9.304, 5.607, 23.3], [2.311, 9.481, 21.831], [9.288, 1.681, 18.725], [5.731, 7.002, 19.357], [7.608, 1.931, 13.955], [1.211, 1.632, 17.117], [0.726, 5.662, 16.137], [9.824, 3.357, 13.84], [2.156, 7.97, 13.861], [4.215, 5.696, 15.868], [7.461, 6.079, 15.93], [7.762, 2.324, 16.346], [8.094, 8.905, 13.728], [1.339, 9.342, 12.135], [9.094, 0.174, 13.976], [8.569, 7.717, 15.206], [5.76, 7.299, 15.996], [1.51, 4.026, 12.744], [0.601, 1.142, 13.388], [2.667, 1.769, 14.729], [9.373, 8.72, 17.092], [3.897, 9.562, 17.649]]}, "run_times": ["melt and quench of 2 cells with the learned potential PET-MAD, 64 runs (164 atoms): 2,180 to 5,998 s each on 4 vCPUs (AMD EPYC, Intel Xeon).", "r²SCAN relaxation, 128 runs (164 atoms): 141 to 934 s each on 16 vCPUs (AMD EPYC, Intel Xeon).", "HSE06 single point, 4 runs (164 atoms): 595 to 769 s each on 16 vCPUs (AMD EPYC, Intel Xeon)."]}